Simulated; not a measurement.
{"formula": "ScCo2Ge4", "space_group": "Pnma", "property": "Bader charges", "method": {"name": "r²SCAN, with Bader's analysis of the density", "program": "our DFT code", "known_error": "In our tests on over 100 crystals, our DFT code's and VASP's mean charges of an element differed by 0.01 e in the median, and by about 0.3 e at most, in perchlorates, where our DFT code's match a calculation with all the electrons."}, "notes": ["Sites are numbered by element in the order of the structure's list, and are given only where an element's atoms differ by 0.05 e or more.", "A Bader charge is not an oxidation state: in a salt it's usually smaller, and in an alloy it also counts how the atoms share the space.", "Our own script averages the atoms' charges, and gives any maximum of the density on a bond between two like atoms of a non-metal or metalloid to those atoms.", "Electrons between the atoms, as in an electride, count as an atom's unless the density has a maximum there.", "The remaining notes are on the crystal's structure and ground state.", "r²SCAN puts the magnetic metals Cr, Fe and Co too low in energy beside many of their compounds, so one that has been made can seem unstable, most of all where that element is among its competing phases."], "values": {"mean_charges_e": {"Sc": 1.54, "Co": -0.46, "Ge": -0.15}, "charges_of_unlike_sites_e": {"Ge1": 0.19, "Ge2": -0.31, "Ge3": -0.18, "Ge4": -0.31}, "mean_basin_volumes_Å3": {"Sc": 10.8, "Co": 13.0, "Ge": 16.4}}, "structure": {"cell": {"a": 16.304, "b": 3.892, "c": 6.454}, "sites": [["Sc", "4c", 0.1422, 0.25, 0.0043], ["Co", "4c", 0.2122, 0.25, 0.4804], ["Co", "4c", 0.466, 0.25, 0.2498], ["Ge", "4c", 0.0654, 0.25, 0.525], ["Ge", "4c", 0.302, 0.25, 0.7744], ["Ge", "4c", 0.3198, 0.25, 0.1968], ["Ge", "4c", 0.4682, 0.25, 0.6271]], "relaxed_in": "r²SCAN", "starting_structure": "a calculated one from the Alexandria database"}, "ground_state": {"method": "r²SCAN", "program": "our DFT code", "energy_above_hull_meV_per_atom": 33, "magnetic_order": "none"}, "run_times": {"this_property": ["Our DFT code, r²SCAN single point with Bader charges (28 atoms, 224 k-points): 94 s on 16 vCPUs (Intel Xeon)."]}}